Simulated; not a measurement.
{"formula": "GeSiTe3", "space_group": "P-31m", "property": "Bader charges", "method": {"name": "r²SCAN+rVV10, with Bader's analysis of the density", "program": "our DFT code", "known_error": "In our tests on over 100 crystals, our DFT code's and VASP's mean charges of an element differed by 0.01 e in the median, and by about 0.3 e at most, in perchlorates, where our DFT code's match a calculation with all the electrons."}, "notes": ["A Bader charge is not an oxidation state: in a salt it's usually smaller, and in an alloy it also counts how the atoms share the space.", "Our own script averages the atoms' charges, and gives any maximum of the density on a bond between two like atoms of a non-metal or metalloid to those atoms.", "Electrons between the atoms, as in an electride, count as an atom's unless the density has a maximum there.", "The values leave out spin–orbit coupling."], "structure": {"cell": {"a": 6.88, "c": 7.075}, "sites": [["Ge", "2c", "1/3", "2/3", 0], ["Si", "2e", 0, 0, 0.1633], ["Te", "6k", 0.3491, 0, 0.2658]], "relaxed_in": "r²SCAN+rVV10", "starting_structure": "a calculated one from the Open Quantum Materials Database"}, "values": {"mean_charges_e": {"Ge": 0.46, "Si": 0.68, "Te": -0.38}, "mean_basin_volumes_Å3": {"Ge": 19.1, "Si": 16.3, "Te": 36.5}}, "ground_state": {"method": "r²SCAN+rVV10", "program": "our DFT code", "energy_above_hull_meV_per_atom": 10, "magnetic_order": "none"}, "run_times": {"this_property": ["Our DFT code, r²SCAN+rVV10 single point with Bader charges (10 atoms, 7×7×7 k-mesh): 9 s on 16 vCPUs (AMD EPYC)."]}}